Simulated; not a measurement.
{"material": "amorphous B₀.₇Al₀.₃O₁.₅ on GaN", "family": "amorphous insulators on GaN and silicon carbide", "design": {"channel": "GaN", "host": "B", "guest": "Al", "share": 0.3, "nitrogen": 0}, "what": "one periodic stack of amorphous B₀.₇Al₀.₃O₁.₅ and GaN(0001), with two interfaces", "formula": "Al16Ga120B38H18N120O90", "method": "Quenched from the melt with the learned potential PET-MAD, and partly relaxed in r²SCAN with the channel's inner planes held. The barriers use this stack's line-up, HSE06 edges for the channel, and dielectric-dependent PBE0 edges for the vibrating glass. The channel is two mirrored halves, whose backs are capped with hydrogen and face each other across a gap.", "check_against_measurements": {"summary": "Barriers for holes were compared with 18 photoemission values from three groups, mostly of simple oxides on GaN. A change of insulator within one group's values was 0.63 eV off, against 1.03 eV for predicting no change, but among the metal oxides alone it was hardly better than predicting no change. Barriers for electrons failed the same check (1.6 eV off, no better than no change), and oxynitrides, the interface's own dipole and the other properties are unchecked.", "properties": {"barrier for holes": {"bar": "missed, with an error in a change of 0.63 eV, where 0.5 was allowed and predicting no change gives 1.03", "least_change_taken_as_resolved": "0.65 eV"}}, "failed": {"barrier for electrons": "an error in a change of 1.63 eV, against a bar of 0.50 and 1.60 for predicting no change"}}, "known_limit": "Against 12 measured cases on GaN and SiC, ten of this method's conduction edges were within about 0.8 eV, as often high as low. MgO's was about 3 eV too low, and that of an oxide of Al and Ti 1.5 eV too high. So a change in the barrier for electrons between insulators was no better than predicting none.", "caveats": ["By our own rule, a cell is partly crystallised if its cations' strongest Bragg peak is over half a perfect crystal's. Glassy ones have 0.15 to 0.4 of it, and some lie between.", "The hybrid's gaps of these glasses can miss those of real films by about 2 eV either way. Silica's is 9.9 eV against a measured 8.9 (Afanas'ev and Stesmans, 2000), and MgO's barriers on GaN are 2.3 eV for holes and 0.1 for electrons, against a measured 1.2 and 2.8 (Supardan and colleagues, 2019)."], "quench_ps": 13.8, "partly_crystallised": false, "strongest_bragg_peak_of_the_cations": 0.156, "barriers_ev": {"electrons": 4.408, "holes": 1.681}, "r2scan_gap_at_one_k_point_ev": 1.778, "largest_force_left_ev_angstrom": 0.085, "structure_from_learned_potential": {"lattice_angstrom": [[9.567, 5.524, 0.0], [-9.567, 5.524, 0.0], [0.0, 0.0, 48.076]], "sites_fractional": [["Ga", 0.9963, 0.4952, 0.584], ["Ga", 0.1707, 0.8321, 0.5846], ["Ga", 0.003, 0.0012, 0.583], ["Ga", 0.1698, 0.3361, 0.5828], ["Ga", 0.3292, 0.6615, 0.5854], ["Ga", 0.3295, 0.1648, 0.5827], ["Ga", 0.4974, 0.4946, 0.5789], ["Ga", 0.6628, 0.8281, 0.5837], ["Ga", 0.5012, 0.0037, 0.5816], ["Ga", 0.6706, 0.3305, 0.5842], ["Ga", 0.8297, 0.663, 0.5805], ["Ga", 0.8284, 0.1599, 0.5846], ["N", 0.1642, 0.6635, 0.5711], ["N", 0.3299, 0.9997, 0.5696], ["N", 0.1664, 0.1687, 0.5692], ["N", 0.3346, 0.5017, 0.5687], ["N", 0.4962, 0.8313, 0.5716], ["N", 0.5003, 0.3269, 0.5706], ["N", 0.6647, 0.6639, 0.5681], ["N", 0.832, 0.9934, 0.5709], ["N", 0.6695, 0.1673, 0.569], ["N", 0.8326, 0.4992, 0.5692], ["N", 0.0011, 0.8307, 0.5715], ["N", 0.9981, 0.3278, 0.5713], ["Ga", 0.1663, 0.6662, 0.5303], ["Ga", 0.3324, 0.9998, 0.5294], ["Ga", 0.1668, 0.1674, 0.5291], ["Ga", 0.3328, 0.5007, 0.5288], ["Ga", 0.4991, 0.8323, 0.5302], ["Ga", 0.5005, 0.3314, 0.5294], ["Ga", 0.6669, 0.6671, 0.5283], ["Ga", 0.8331, 0.9993, 0.53], ["Ga", 0.6677, 0.1674, 0.5292], ["Ga", 0.8333, 0.4994, 0.5292], ["Ga", 0.001, 0.8333, 0.5299], ["Ga", 0.9993, 0.3323, 0.5302], ["N", 0.0, 0.5, 0.5163], ["N", 0.1667, 0.8333, 0.5163], ["N", 0.0, 0.0, 0.5163], ["N", 0.1667, 0.3333, 0.5163], ["N", 0.3333, 0.6667, 0.5163], ["N", 0.3333, 0.1667, 0.5163], ["N", 0.5, 0.5, 0.5163], ["N", 0.6667, 0.8333, 0.5163], ["N", 0.5, 0.0, 0.5163], ["N", 0.6667, 0.3333, 0.5163], ["N", 0.8333, 0.6667, 0.5163], ["N", 0.8333, 0.1667, 0.5163], ["Ga", 0.0, 0.5, 0.4756], ["Ga", 0.1667, 0.8333, 0.4756], ["Ga", 0.0, 0.0, 0.4756], ["Ga", 0.1667, 0.3333, 0.4756], ["Ga", 0.3333, 0.6667, 0.4756], ["Ga", 0.3333, 0.1667, 0.4756], ["Ga", 0.5, 0.5, 0.4756], ["Ga", 0.6667, 0.8333, 0.4756], ["Ga", 0.5, 0.0, 0.4756], ["Ga", 0.6667, 0.3333, 0.4756], ["Ga", 0.8333, 0.6667, 0.4756], ["Ga", 0.8333, 0.1667, 0.4756], ["N", 0.1667, 0.6667, 0.4622], ["N", 0.3333, 1.0, 0.4622], ["N", 0.1667, 0.1667, 0.4622], ["N", 0.3333, 0.5, 0.4622], ["N", 0.5, 0.8333, 0.4622], ["N", 0.5, 0.3333, 0.4622], ["N", 0.6667, 0.6667, 0.4622], ["N", 0.8333, 1.0, 0.4622], ["N", 0.6667, 0.1667, 0.4622], ["N", 0.8333, 0.5, 0.4622], ["N", 0.0, 0.8333, 0.4622], ["N", 1.0, 0.3333, 0.4622], ["Ga", 0.1667, 0.6667, 0.4215], ["Ga", 0.3333, 1.0, 0.4215], ["Ga", 0.1667, 0.1667, 0.4215], ["Ga", 0.3333, 0.5, 0.4215], ["Ga", 0.5, 0.8333, 0.4215], ["Ga", 0.5, 0.3333, 0.4215], ["Ga", 0.6667, 0.6667, 0.4215], ["Ga", 0.8333, 1.0, 0.4215], ["Ga", 0.6667, 0.1667, 0.4215], ["Ga", 0.8333, 0.5, 0.4215], ["Ga", 0.0, 0.8333, 0.4215], ["Ga", 1.0, 0.3333, 0.4215], ["N", 0.0, 0.5, 0.4082], ["N", 0.1667, 0.8333, 0.4082], ["N", 0.0, 0.0, 0.4082], ["N", 0.1667, 0.3333, 0.4082], ["N", 0.3333, 0.6667, 0.4082], ["N", 0.3333, 0.1667, 0.4082], ["N", 0.5, 0.5, 0.4082], ["N", 0.6667, 0.8333, 0.4082], ["N", 0.5, 0.0, 0.4082], ["N", 0.6667, 0.3333, 0.4082], ["N", 0.8333, 0.6667, 0.4082], ["N", 0.8333, 0.1667, 0.4082], ["Ga", 0.0, 0.5, 0.3675], ["Ga", 0.1667, 0.8333, 0.3675], ["Ga", 0.0, 0.0, 0.3675], ["Ga", 0.1667, 0.3333, 0.3675], ["Ga", 0.3333, 0.6667, 0.3675], ["Ga", 0.3333, 0.1667, 0.3675], ["Ga", 0.5, 0.5, 0.3675], ["Ga", 0.6667, 0.8333, 0.3675], ["Ga", 0.5, 0.0, 0.3675], ["Ga", 0.6667, 0.3333, 0.3675], ["Ga", 0.8333, 0.6667, 0.3675], ["Ga", 0.8333, 0.1667, 0.3675], ["N", 0.1667, 0.6667, 0.3542], ["N", 0.3333, 1.0, 0.3542], ["N", 0.1667, 0.1667, 0.3542], ["N", 0.3333, 0.5, 0.3542], ["N", 0.5, 0.8333, 0.3542], ["N", 0.5, 0.3333, 0.3542], ["N", 0.6667, 0.6667, 0.3542], ["N", 0.8333, 1.0, 0.3542], ["N", 0.6667, 0.1667, 0.3542], ["N", 0.8333, 0.5, 0.3542], ["N", 0.0, 0.8333, 0.3542], ["N", 1.0, 0.3333, 0.3542], ["H", 0.3333, 1.0, 0.333], ["H", 0.1667, 0.1667, 0.333], ["H", 0.3333, 0.5, 0.333], ["H", 0.5, 0.8333, 0.333], ["H", 0.6667, 0.6667, 0.333], ["H", 0.6667, 0.1667, 0.333], ["H", 0.8333, 0.5, 0.333], ["H", 0.0, 0.8333, 0.333], ["H", 1.0, 0.3333, 0.333], ["Ga", 0.9946, 0.5036, 0.9984], ["Ga", 0.1672, 0.8329, 0.9999], ["Ga", 0.9987, 0.0036, 0.9976], ["Ga", 0.1688, 0.338, 0.9998], ["Ga", 0.3303, 0.6699, 0.0017], ["Ga", 0.3233, 0.1626, 0.0016], ["Ga", 0.4973, 0.5044, 0.0018], ["Ga", 0.6698, 0.8373, 0.0], ["Ga", 0.4984, 0.0079, 0.0026], ["Ga", 0.6652, 0.3341, 0.0026], ["Ga", 0.8224, 0.6658, 0.9994], ["Ga", 0.8349, 0.1686, 0.001], ["N", 0.162, 0.6648, 0.0136], ["N", 0.329, 0.9996, 0.0152], ["N", 0.162, 0.1704, 0.0139], ["N", 0.332, 0.5047, 0.015], ["N", 0.4995, 0.8385, 0.0121], ["N", 0.495, 0.3328, 0.0123], ["N", 0.662, 0.6674, 0.015], ["N", 0.8362, 0.0048, 0.0135], ["N", 0.67, 0.1699, 0.0144], ["N", 0.829, 0.5019, 0.0138], ["N", 0.9963, 0.8321, 0.0109], ["N", 0.0004, 0.3385, 0.0118], ["Ga", 0.1656, 0.6662, 0.054], ["Ga", 0.3322, 0.9995, 0.0549], ["Ga", 0.1653, 0.167, 0.054], ["Ga", 0.3329, 0.5002, 0.0548], ["Ga", 0.5004, 0.8336, 0.0538], ["Ga", 0.4989, 0.3333, 0.054], ["Ga", 0.6666, 0.6668, 0.0546], ["Ga", 0.8346, 0.0006, 0.0538], ["Ga", 0.6679, 0.1671, 0.0548], ["Ga", 0.8338, 0.5011, 0.0541], ["Ga", 0.9995, 0.8335, 0.0528], ["Ga", 0.0008, 0.3348, 0.0533], ["N", 0.0, 0.5, 0.0673], ["N", 0.1667, 0.8333, 0.0673], ["N", 0.0, 0.0, 0.0673], ["N", 0.1667, 0.3333, 0.0673], ["N", 0.3333, 0.6667, 0.0673], ["N", 0.3333, 0.1667, 0.0673], ["N", 0.5, 0.5, 0.0673], ["N", 0.6667, 0.8333, 0.0673], ["N", 0.5, 0.0, 0.0673], ["N", 0.6667, 0.3333, 0.0673], ["N", 0.8333, 0.6667, 0.0673], ["N", 0.8333, 0.1667, 0.0673], ["Ga", 0.0, 0.5, 0.108], ["Ga", 0.1667, 0.8333, 0.108], ["Ga", 0.0, 0.0, 0.108], ["Ga", 0.1667, 0.3333, 0.108], ["Ga", 0.3333, 0.6667, 0.108], ["Ga", 0.3333, 0.1667, 0.108], ["Ga", 0.5, 0.5, 0.108], ["Ga", 0.6667, 0.8333, 0.108], ["Ga", 0.5, 0.0, 0.108], ["Ga", 0.6667, 0.3333, 0.108], ["Ga", 0.8333, 0.6667, 0.108], ["Ga", 0.8333, 0.1667, 0.108], ["N", 0.1667, 0.6667, 0.1214], ["N", 0.3333, 1.0, 0.1214], ["N", 0.1667, 0.1667, 0.1214], ["N", 0.3333, 0.5, 0.1214], ["N", 0.5, 0.8333, 0.1214], ["N", 0.5, 0.3333, 0.1214], ["N", 0.6667, 0.6667, 0.1214], ["N", 0.8333, 1.0, 0.1214], ["N", 0.6667, 0.1667, 0.1214], ["N", 0.8333, 0.5, 0.1214], ["N", 0.0, 0.8333, 0.1214], ["N", 1.0, 0.3333, 0.1214], ["Ga", 0.1667, 0.6667, 0.1621], ["Ga", 0.3333, 1.0, 0.1621], ["Ga", 0.1667, 0.1667, 0.1621], ["Ga", 0.3333, 0.5, 0.1621], ["Ga", 0.5, 0.8333, 0.1621], ["Ga", 0.5, 0.3333, 0.1621], ["Ga", 0.6667, 0.6667, 0.1621], ["Ga", 0.8333, 1.0, 0.1621], ["Ga", 0.6667, 0.1667, 0.1621], ["Ga", 0.8333, 0.5, 0.1621], ["Ga", 0.0, 0.8333, 0.1621], ["Ga", 1.0, 0.3333, 0.1621], ["N", 0.0, 0.5, 0.1754], ["N", 0.1667, 0.8333, 0.1754], ["N", 0.0, 0.0, 0.1754], ["N", 0.1667, 0.3333, 0.1754], ["N", 0.3333, 0.6667, 0.1754], ["N", 0.3333, 0.1667, 0.1754], ["N", 0.5, 0.5, 0.1754], ["N", 0.6667, 0.8333, 0.1754], ["N", 0.5, 0.0, 0.1754], ["N", 0.6667, 0.3333, 0.1754], ["N", 0.8333, 0.6667, 0.1754], ["N", 0.8333, 0.1667, 0.1754], ["Ga", 0.0, 0.5, 0.2161], ["Ga", 0.1667, 0.8333, 0.2161], ["Ga", 0.0, 0.0, 0.2161], ["Ga", 0.1667, 0.3333, 0.2161], ["Ga", 0.3333, 0.6667, 0.2161], ["Ga", 0.3333, 0.1667, 0.2161], ["Ga", 0.5, 0.5, 0.2161], ["Ga", 0.6667, 0.8333, 0.2161], ["Ga", 0.5, 0.0, 0.2161], ["Ga", 0.6667, 0.3333, 0.2161], ["Ga", 0.8333, 0.6667, 0.2161], ["Ga", 0.8333, 0.1667, 0.2161], ["N", 0.1667, 0.6667, 0.2294], ["N", 0.3333, 1.0, 0.2294], ["N", 0.1667, 0.1667, 0.2294], ["N", 0.3333, 0.5, 0.2294], ["N", 0.5, 0.8333, 0.2294], ["N", 0.5, 0.3333, 0.2294], ["N", 0.6667, 0.6667, 0.2294], ["N", 0.8333, 1.0, 0.2294], ["N", 0.6667, 0.1667, 0.2294], ["N", 0.8333, 0.5, 0.2294], ["N", 0.0, 0.8333, 0.2294], ["N", 1.0, 0.3333, 0.2294], ["H", 0.3333, 1.0, 0.2506], ["H", 0.1667, 0.1667, 0.2506], ["H", 0.3333, 0.5, 0.2506], ["H", 0.5, 0.8333, 0.2506], ["H", 0.6667, 0.6667, 0.2506], ["H", 0.6667, 0.1667, 0.2506], ["H", 0.8333, 0.5, 0.2506], ["H", 0.0, 0.8333, 0.2506], ["H", 1.0, 0.3333, 0.2506], ["O", 0.8108, 0.5066, 0.911], ["O", 0.1159, 0.6217, 0.8624], ["B", 0.3043, 0.4076, 0.7839], ["O", 0.5485, 0.2731, 0.7049], ["O", 0.2114, 0.8532, 0.6222], ["O", 0.7686, 0.0296, 0.7102], ["Al", 0.1159, 0.7286, 0.7042], ["Al", 0.9766, 0.9248, 0.7319], ["B", 0.5968, 0.2008, 0.7782], ["O", 0.751, 0.2038, 0.9159], ["O", 0.9261, 0.0597, 0.7461], ["O", 0.7351, 0.4219, 0.7341], ["O", 0.1503, 0.8073, 0.6701], ["B", 0.731, 0.6912, 0.7529], ["B", 0.6844, 0.6765, 0.8523], ["O", 0.543, 0.7084, 0.9192], ["O", 0.3005, 0.1867, 0.6222], ["Al", 0.3321, 0.0014, 0.9416], ["O", 0.4744, 0.543, 0.9633], ["Al", 0.8883, 0.6674, 0.7843], ["O", 0.5606, 0.1944, 0.75], ["O", 0.8746, 0.388, 0.8691], ["Al", 0.3725, 0.3666, 0.6402], ["O", 0.3806, 0.9846, 0.6596], ["O", 0.3478, 0.7667, 0.8803], ["B", 0.2449, 0.1255, 0.724], ["O", 0.9734, 0.2704, 0.845], ["O", 0.0513, 0.134, 0.8], ["B", 0.9377, 0.7663, 0.8576], ["O", 0.2242, 0.832, 0.9638], ["B", 0.6329, 0.6379, 0.6213], ["O", 0.5907, 0.8305, 0.8071], ["O", 0.7046, 0.3536, 0.6215], ["O", 0.9686, 0.5257, 0.9615], ["B", 0.8486, 0.018, 0.6901], ["O", 0.2406, 0.4491, 0.8028], ["Al", 0.3496, 0.1136, 0.6778], ["O", 0.1457, 0.2018, 0.8448], ["Al", 0.2553, 0.3905, 0.7244], ["O", 0.2265, 0.3849, 0.963], ["B", 0.5077, 0.022, 0.6434], ["O", 0.5022, 0.0722, 0.9663], ["B", 0.335, 0.5146, 0.9601], ["O", 0.0486, 0.017, 0.6201], ["B", 0.0275, 0.4402, 0.7169], ["O", 0.8414, 0.5379, 0.6531], ["B", 0.5974, 0.3954, 0.8587], ["O", 0.1759, 0.0536, 0.6614], ["O", 0.572, 0.0892, 0.7926], ["B", 0.2091, 0.6754, 0.8824], ["B", 0.7752, 0.5958, 0.8938], ["O", 0.8373, 0.0426, 0.6629], ["O", 0.2943, 0.6224, 0.6227], ["O", 0.8392, 0.1692, 0.9616], ["O", 0.312, 0.6316, 0.9608], ["O", 0.8875, 0.7737, 0.6585], ["B", 0.108, 0.3021, 0.8468], ["O", 0.6068, 0.6371, 0.826], ["B", 0.1238, 0.1224, 0.8215], ["Al", 0.5953, 0.1766, 0.8961], ["Al", 0.5713, 0.9371, 0.7834], ["O", 0.9261, 0.3818, 0.7376], ["Al", 0.5923, 0.4863, 0.8038], ["O", 0.2153, 0.4389, 0.8512], ["O", 0.2866, 0.1147, 0.9648], ["O", 0.9345, 0.5756, 0.761], ["Al", 0.8111, 0.4983, 0.9475], ["O", 0.6784, 0.5386, 0.8689], ["B", 0.092, 0.8919, 0.8203], ["B", 0.3381, 0.8058, 0.7455], ["B", 0.2823, 0.507, 0.6347], ["O", 0.3416, 0.4904, 0.658], ["B", 0.2875, 0.5118, 0.8285], ["Al", 0.0277, 0.8908, 0.6778], ["B", 0.7699, 0.4017, 0.8093], ["O", 0.7836, 0.1048, 0.6202], ["O", 0.6967, 0.6041, 0.7753], ["O", 0.9451, 0.976, 0.697], ["Al", 0.2349, 0.7144, 0.9399], ["O", 0.109, 0.384, 0.7118], ["O", 0.1468, 0.0633, 0.7456], ["B", 0.6189, 0.2972, 0.7306], ["O", 0.2243, 0.3737, 0.62], ["Al", 0.9699, 0.5488, 0.8854], ["B", 0.7907, 0.028, 0.7385], ["B", 0.522, 0.3654, 0.6906], ["B", 0.8674, 0.4629, 0.7448], ["O", 0.623, 0.7526, 0.6197], ["B", 0.7966, 0.1834, 0.9383], ["O", 0.1799, 0.9937, 0.9262], ["O", 0.4986, 0.0503, 0.6173], ["O", 0.7659, 0.6446, 0.6195], ["O", 0.0274, 0.8198, 0.7117], ["B", 0.746, 0.0596, 0.6462], ["O", 0.3666, 0.8761, 0.9231], ["O", 0.4308, 0.4233, 0.7857], ["O", 0.5871, 0.2956, 0.8758], ["O", 0.6604, 0.3356, 0.7898], ["O", 0.8271, 0.7715, 0.8473], ["O", 0.3959, 0.644, 0.8298], ["B", 0.8971, 0.3378, 0.8454], ["O", 0.6581, 0.6815, 0.7296], ["O", 0.2133, 0.3353, 0.7607], ["Al", 0.079, 0.1583, 0.7656], ["O", 0.6164, 0.7222, 0.8711], ["O", 0.9166, 0.6824, 0.8812], ["B", 0.8384, 0.6536, 0.6458], ["O", 0.5203, 0.4999, 0.6193], ["O", 0.9579, 0.4737, 0.6209], ["O", 0.2839, 0.2547, 0.7142], ["O", 0.7525, 0.6062, 0.9628], ["O", 0.1772, 0.0344, 0.8195], ["O", 0.2873, 0.0465, 0.7104], ["O", 0.2707, 0.784, 0.7234], ["O", 0.0659, 0.8358, 0.847], ["O", 0.4972, 0.175, 0.9266], ["B", 0.53, 0.71, 0.8206], ["O", 0.4038, 0.825, 0.7676], ["B", 0.1694, 0.0838, 0.6333], ["B", 0.619, 0.7032, 0.8983], ["O", 0.8045, 0.5381, 0.813], ["O", 0.8677, 0.7952, 0.7557], ["B", 0.5403, 0.5726, 0.7177], ["O", 0.7208, 0.6683, 0.9102], ["O", 0.1367, 0.6286, 0.9097], ["O", 0.5651, 0.4983, 0.697], ["O", 0.6689, 0.3229, 0.9617], ["O", 0.8293, 0.3328, 0.8208], ["O", 0.0356, 0.0284, 0.9605], ["B", 0.4183, 0.8853, 0.8958], ["Al", 0.644, 0.6808, 0.9459], ["O", 0.4418, 0.2964, 0.6667], ["O", 0.6151, 0.0257, 0.6574], ["O", 0.039, 0.5528, 0.7031], ["O", 0.5421, 0.3777, 0.8336], ["B", 0.5622, 0.1961, 0.9516], ["O", 0.4132, 0.5445, 0.725], ["O", 0.5215, 0.0054, 0.8861], ["B", 0.2418, 0.8704, 0.6489], ["B", 0.8331, 0.4483, 0.6313], ["B", 0.1552, 0.0466, 0.9493], ["O", 0.6896, 0.9874, 0.7567], ["O", 0.7108, 0.8329, 0.9647], ["O", 0.0343, 0.8112, 0.798]]}, "structure_after_r2scan": {"lattice_angstrom": [[9.567, 5.524, 0.0], [-9.567, 5.524, 0.0], [0.0, 0.0, 48.076]], "sites_fractional": [["Ga", 0.997, 0.4987, 0.5846], ["Ga", 0.1751, 0.8351, 0.5855], ["Ga", 0.0073, 0.0035, 0.5847], ["Ga", 0.1715, 0.3376, 0.5836], ["Ga", 0.3308, 0.662, 0.5853], ["Ga", 0.333, 0.1693, 0.5825], ["Ga", 0.501, 0.4976, 0.5791], ["Ga", 0.6621, 0.8291, 0.5839], ["Ga", 0.5016, 0.9985, 0.5827], ["Ga", 0.6719, 0.3322, 0.5835], ["Ga", 0.8337, 0.666, 0.5808], ["Ga", 0.8323, 0.1641, 0.5863], ["N", 0.1658, 0.6659, 0.5714], ["N", 0.3359, 0.0037, 0.5705], ["N", 0.1681, 0.1705, 0.5695], ["N", 0.3365, 0.5018, 0.5689], ["N", 0.4962, 0.828, 0.5703], ["N", 0.5029, 0.3302, 0.57], ["N", 0.6683, 0.6665, 0.5682], ["N", 0.8346, 0.9963, 0.5723], ["N", 0.6698, 0.1653, 0.5701], ["N", 0.8331, 0.5007, 0.569], ["N", 0.0055, 0.8338, 0.5719], ["N", 0.0006, 0.3322, 0.5718], ["Ga", 0.1665, 0.6665, 0.5305], ["Ga", 0.3338, 0.0004, 0.5298], ["Ga", 0.1666, 0.1676, 0.5294], ["Ga", 0.3329, 0.5008, 0.529], ["Ga", 0.499, 0.8317, 0.5299], ["Ga", 0.5007, 0.3321, 0.5293], ["Ga", 0.6672, 0.6675, 0.5285], ["Ga", 0.8335, 0.9998, 0.5308], ["Ga", 0.6677, 0.1665, 0.5299], ["Ga", 0.8334, 0.4998, 0.5292], ["Ga", 0.0017, 0.8339, 0.5303], ["Ga", 0.9997, 0.333, 0.5306], ["N", 0.0, 0.5, 0.5163], ["N", 0.1667, 0.8333, 0.5163], ["N", 0.0, 0.0, 0.5163], ["N", 0.1667, 0.3333, 0.5163], ["N", 0.3333, 0.6667, 0.5163], ["N", 0.3333, 0.1667, 0.5163], ["N", 0.5, 0.5, 0.5163], ["N", 0.6667, 0.8333, 0.5163], ["N", 0.5, 0.0, 0.5163], ["N", 0.6667, 0.3333, 0.5163], ["N", 0.8333, 0.6667, 0.5163], ["N", 0.8333, 0.1667, 0.5163], ["Ga", 0.0, 0.5, 0.4756], ["Ga", 0.1667, 0.8333, 0.4756], ["Ga", 0.0, 0.0, 0.4756], ["Ga", 0.1667, 0.3333, 0.4756], ["Ga", 0.3333, 0.6667, 0.4756], ["Ga", 0.3333, 0.1667, 0.4756], ["Ga", 0.5, 0.5, 0.4756], ["Ga", 0.6667, 0.8333, 0.4756], ["Ga", 0.5, 0.0, 0.4756], ["Ga", 0.6667, 0.3333, 0.4756], ["Ga", 0.8333, 0.6667, 0.4756], ["Ga", 0.8333, 0.1667, 0.4756], ["N", 0.1667, 0.6667, 0.4622], ["N", 0.3333, 1.0, 0.4622], ["N", 0.1667, 0.1667, 0.4622], ["N", 0.3333, 0.5, 0.4622], ["N", 0.5, 0.8333, 0.4622], ["N", 0.5, 0.3333, 0.4622], ["N", 0.6667, 0.6667, 0.4622], ["N", 0.8333, 1.0, 0.4622], ["N", 0.6667, 0.1667, 0.4622], ["N", 0.8333, 0.5, 0.4622], ["N", 0.0, 0.8333, 0.4622], ["N", 1.0, 0.3333, 0.4622], ["Ga", 0.1667, 0.6667, 0.4215], ["Ga", 0.3333, 1.0, 0.4215], ["Ga", 0.1667, 0.1667, 0.4215], ["Ga", 0.3333, 0.5, 0.4215], ["Ga", 0.5, 0.8333, 0.4215], ["Ga", 0.5, 0.3333, 0.4215], ["Ga", 0.6667, 0.6667, 0.4215], ["Ga", 0.8333, 1.0, 0.4215], ["Ga", 0.6667, 0.1667, 0.4215], ["Ga", 0.8333, 0.5, 0.4215], ["Ga", 0.0, 0.8333, 0.4215], ["Ga", 1.0, 0.3333, 0.4215], ["N", 0.0, 0.5, 0.4082], ["N", 0.1667, 0.8333, 0.4082], ["N", 0.0, 0.0, 0.4082], ["N", 0.1667, 0.3333, 0.4082], ["N", 0.3333, 0.6667, 0.4082], ["N", 0.3333, 0.1667, 0.4082], ["N", 0.5, 0.5, 0.4082], ["N", 0.6667, 0.8333, 0.4082], ["N", 0.5, 0.0, 0.4082], ["N", 0.6667, 0.3333, 0.4082], ["N", 0.8333, 0.6667, 0.4082], ["N", 0.8333, 0.1667, 0.4082], ["Ga", 0.0, 0.5, 0.3675], ["Ga", 0.1667, 0.8333, 0.3675], ["Ga", 0.0, 0.0, 0.3675], ["Ga", 0.1667, 0.3333, 0.3675], ["Ga", 0.3333, 0.6667, 0.3675], ["Ga", 0.3333, 0.1667, 0.3675], ["Ga", 0.5, 0.5, 0.3675], ["Ga", 0.6667, 0.8333, 0.3675], ["Ga", 0.5, 0.0, 0.3675], ["Ga", 0.6667, 0.3333, 0.3675], ["Ga", 0.8333, 0.6667, 0.3675], ["Ga", 0.8333, 0.1667, 0.3675], ["N", 0.1667, 0.6667, 0.3542], ["N", 0.3333, 1.0, 0.3542], ["N", 0.1667, 0.1667, 0.3542], ["N", 0.3333, 0.5, 0.3542], ["N", 0.5, 0.8333, 0.3542], ["N", 0.5, 0.3333, 0.3542], ["N", 0.6667, 0.6667, 0.3542], ["N", 0.8333, 1.0, 0.3542], ["N", 0.6667, 0.1667, 0.3542], ["N", 0.8333, 0.5, 0.3542], ["N", 0.0, 0.8333, 0.3542], ["N", 1.0, 0.3333, 0.3542], ["H", 0.3333, 1.0, 0.333], ["H", 0.1667, 0.1667, 0.333], ["H", 0.3333, 0.5, 0.333], ["H", 0.5, 0.8333, 0.333], ["H", 0.6667, 0.6667, 0.333], ["H", 0.6667, 0.1667, 0.333], ["H", 0.8333, 0.5, 0.333], ["H", 0.0, 0.8333, 0.333], ["H", 1.0, 0.3333, 0.333], ["Ga", 0.995, 0.5021, 0.9983], ["Ga", 0.168, 0.8315, 0.9996], ["Ga", 0.9987, 0.0014, 0.9972], ["Ga", 0.1693, 0.3365, 0.9996], ["Ga", 0.3309, 0.6684, 0.0013], ["Ga", 0.3235, 0.1611, 0.001], ["Ga", 0.4981, 0.5032, 0.0015], ["Ga", 0.6713, 0.8354, 0.9996], ["Ga", 0.4986, 0.0063, 0.0019], ["Ga", 0.6651, 0.332, 0.0019], ["Ga", 0.8226, 0.6634, 0.9989], ["Ga", 0.8357, 0.167, 0.0011], ["N", 0.163, 0.6635, 0.0135], ["N", 0.3301, 0.9988, 0.0149], ["N", 0.1627, 0.1689, 0.0136], ["N", 0.333, 0.5038, 0.0149], ["N", 0.5006, 0.8373, 0.0117], ["N", 0.4955, 0.3314, 0.0119], ["N", 0.6628, 0.6654, 0.0149], ["N", 0.8368, 0.003, 0.0135], ["N", 0.6699, 0.1684, 0.0141], ["N", 0.8289, 0.4997, 0.0136], ["N", 0.9968, 0.8305, 0.0108], ["N", 0.0012, 0.3374, 0.0119], ["Ga", 0.1657, 0.666, 0.0539], ["Ga", 0.3323, 0.9994, 0.0546], ["Ga", 0.1653, 0.1668, 0.0538], ["Ga", 0.333, 0.5002, 0.0546], ["Ga", 0.5006, 0.8336, 0.0535], ["Ga", 0.499, 0.3331, 0.0538], ["Ga", 0.6667, 0.6666, 0.0545], ["Ga", 0.8347, 0.0003, 0.0537], ["Ga", 0.6677, 0.1669, 0.0546], ["Ga", 0.8335, 0.5009, 0.0539], ["Ga", 0.9994, 0.8331, 0.0527], ["Ga", 0.0009, 0.3347, 0.0533], ["N", 0.0, 0.5, 0.0673], ["N", 0.1667, 0.8333, 0.0673], ["N", 0.0, 0.0, 0.0673], ["N", 0.1667, 0.3333, 0.0673], ["N", 0.3333, 0.6667, 0.0673], ["N", 0.3333, 0.1667, 0.0673], ["N", 0.5, 0.5, 0.0673], ["N", 0.6667, 0.8333, 0.0673], ["N", 0.5, 0.0, 0.0673], ["N", 0.6667, 0.3333, 0.0673], ["N", 0.8333, 0.6667, 0.0673], ["N", 0.8333, 0.1667, 0.0673], ["Ga", 0.0, 0.5, 0.108], ["Ga", 0.1667, 0.8333, 0.108], ["Ga", 0.0, 0.0, 0.108], ["Ga", 0.1667, 0.3333, 0.108], ["Ga", 0.3333, 0.6667, 0.108], ["Ga", 0.3333, 0.1667, 0.108], ["Ga", 0.5, 0.5, 0.108], ["Ga", 0.6667, 0.8333, 0.108], ["Ga", 0.5, 0.0, 0.108], ["Ga", 0.6667, 0.3333, 0.108], ["Ga", 0.8333, 0.6667, 0.108], ["Ga", 0.8333, 0.1667, 0.108], ["N", 0.1667, 0.6667, 0.1214], ["N", 0.3333, 1.0, 0.1214], ["N", 0.1667, 0.1667, 0.1214], ["N", 0.3333, 0.5, 0.1214], ["N", 0.5, 0.8333, 0.1214], ["N", 0.5, 0.3333, 0.1214], ["N", 0.6667, 0.6667, 0.1214], ["N", 0.8333, 1.0, 0.1214], ["N", 0.6667, 0.1667, 0.1214], ["N", 0.8333, 0.5, 0.1214], ["N", 0.0, 0.8333, 0.1214], ["N", 1.0, 0.3333, 0.1214], ["Ga", 0.1667, 0.6667, 0.1621], ["Ga", 0.3333, 1.0, 0.1621], ["Ga", 0.1667, 0.1667, 0.1621], ["Ga", 0.3333, 0.5, 0.1621], ["Ga", 0.5, 0.8333, 0.1621], ["Ga", 0.5, 0.3333, 0.1621], ["Ga", 0.6667, 0.6667, 0.1621], ["Ga", 0.8333, 1.0, 0.1621], ["Ga", 0.6667, 0.1667, 0.1621], ["Ga", 0.8333, 0.5, 0.1621], ["Ga", 0.0, 0.8333, 0.1621], ["Ga", 1.0, 0.3333, 0.1621], ["N", 0.0, 0.5, 0.1754], ["N", 0.1667, 0.8333, 0.1754], ["N", 0.0, 0.0, 0.1754], ["N", 0.1667, 0.3333, 0.1754], ["N", 0.3333, 0.6667, 0.1754], ["N", 0.3333, 0.1667, 0.1754], ["N", 0.5, 0.5, 0.1754], ["N", 0.6667, 0.8333, 0.1754], ["N", 0.5, 0.0, 0.1754], ["N", 0.6667, 0.3333, 0.1754], ["N", 0.8333, 0.6667, 0.1754], ["N", 0.8333, 0.1667, 0.1754], ["Ga", 0.0, 0.5, 0.2161], ["Ga", 0.1667, 0.8333, 0.2161], ["Ga", 0.0, 0.0, 0.2161], ["Ga", 0.1667, 0.3333, 0.2161], ["Ga", 0.3333, 0.6667, 0.2161], ["Ga", 0.3333, 0.1667, 0.2161], ["Ga", 0.5, 0.5, 0.2161], ["Ga", 0.6667, 0.8333, 0.2161], ["Ga", 0.5, 0.0, 0.2161], ["Ga", 0.6667, 0.3333, 0.2161], ["Ga", 0.8333, 0.6667, 0.2161], ["Ga", 0.8333, 0.1667, 0.2161], ["N", 0.1667, 0.6667, 0.2294], ["N", 0.3333, 1.0, 0.2294], ["N", 0.1667, 0.1667, 0.2294], ["N", 0.3333, 0.5, 0.2294], ["N", 0.5, 0.8333, 0.2294], ["N", 0.5, 0.3333, 0.2294], ["N", 0.6667, 0.6667, 0.2294], ["N", 0.8333, 1.0, 0.2294], ["N", 0.6667, 0.1667, 0.2294], ["N", 0.8333, 0.5, 0.2294], ["N", 0.0, 0.8333, 0.2294], ["N", 1.0, 0.3333, 0.2294], ["H", 0.3333, 1.0, 0.2506], ["H", 0.1667, 0.1667, 0.2506], ["H", 0.3333, 0.5, 0.2506], ["H", 0.5, 0.8333, 0.2506], ["H", 0.6667, 0.6667, 0.2506], ["H", 0.6667, 0.1667, 0.2506], ["H", 0.8333, 0.5, 0.2506], ["H", 0.0, 0.8333, 0.2506], ["H", 1.0, 0.3333, 0.2506], ["O", 0.802, 0.4842, 0.9107], ["O", 0.115, 0.5988, 0.8625], ["B", 0.2988, 0.3972, 0.782], ["O", 0.5628, 0.274, 0.7044], ["O", 0.2436, 0.8741, 0.6216], ["O", 0.7892, 0.0147, 0.711], ["Al", 0.1467, 0.7254, 0.7029], ["Al", 0.9924, 0.9061, 0.7315], ["B", 0.6472, 0.1974, 0.7762], ["O", 0.7447, 0.1766, 0.9163], ["O", 0.9399, 0.0388, 0.7478], ["O", 0.7523, 0.428, 0.7326], ["O", 0.1943, 0.8169, 0.6697], ["B", 0.7414, 0.6678, 0.757], ["B", 0.6791, 0.6555, 0.8516], ["O", 0.5549, 0.7107, 0.9186], ["O", 0.3201, 0.1951, 0.6221], ["Al", 0.334, 0.9974, 0.9406], ["O", 0.476, 0.5417, 0.963], ["Al", 0.9205, 0.6348, 0.7873], ["O", 0.5956, 0.1947, 0.7488], ["O", 0.8863, 0.3562, 0.8736], ["Al", 0.3859, 0.3724, 0.6407], ["O", 0.4208, 0.009, 0.6574], ["O", 0.3459, 0.7505, 0.8805], ["B", 0.2604, 0.1116, 0.7241], ["O", 0.0052, 0.2473, 0.8538], ["O", 0.0861, 0.1248, 0.8015], ["B", 0.9311, 0.7356, 0.8554], ["O", 0.225, 0.83, 0.9636], ["B", 0.6414, 0.6414, 0.6216], ["O", 0.6076, 0.8287, 0.8099], ["O", 0.6985, 0.3404, 0.6211], ["O", 0.9692, 0.5227, 0.9613], ["B", 0.8779, 0.0192, 0.6909], ["O", 0.2365, 0.4407, 0.8007], ["Al", 0.3861, 0.1278, 0.6796], ["O", 0.1878, 0.1973, 0.8457], ["Al", 0.2505, 0.3679, 0.7229], ["O", 0.2283, 0.3832, 0.9629], ["B", 0.5486, 0.0272, 0.6443], ["O", 0.5031, 0.0661, 0.965], ["B", 0.3365, 0.5128, 0.9598], ["O", 0.0712, 0.0199, 0.6207], ["B", 0.0411, 0.43, 0.7124], ["O", 0.8147, 0.5228, 0.6546], ["B", 0.6153, 0.3802, 0.8548], ["O", 0.2063, 0.0578, 0.6615], ["O", 0.5923, 0.0814, 0.7913], ["B", 0.2069, 0.6588, 0.8825], ["B", 0.7679, 0.5723, 0.8931], ["O", 0.8757, 0.0631, 0.6646], ["O", 0.292, 0.6183, 0.6222], ["O", 0.8466, 0.1641, 0.962], ["O", 0.3126, 0.6295, 0.9606], ["O", 0.9278, 0.7761, 0.6569], ["B", 0.1408, 0.2899, 0.8492], ["O", 0.586, 0.6137, 0.8272], ["B", 0.1573, 0.1113, 0.823], ["Al", 0.6008, 0.163, 0.8943], ["Al", 0.5875, 0.9271, 0.7841], ["O", 0.9364, 0.379, 0.7322], ["Al", 0.5831, 0.486, 0.803], ["O", 0.2405, 0.4319, 0.8495], ["O", 0.2908, 0.1135, 0.964], ["O", 0.964, 0.578, 0.7571], ["Al", 0.8098, 0.4898, 0.9471], ["O", 0.6667, 0.5154, 0.8686], ["B", 0.1027, 0.8745, 0.8205], ["B", 0.3564, 0.7927, 0.7468], ["B", 0.2884, 0.5073, 0.6347], ["O", 0.3535, 0.4968, 0.6577], ["B", 0.2893, 0.5068, 0.8259], ["Al", 0.0615, 0.8934, 0.6776], ["B", 0.832, 0.3773, 0.8094], ["O", 0.8446, 0.1542, 0.6235], ["O", 0.7325, 0.591, 0.7813], ["O", 0.9705, 0.9708, 0.6969], ["Al", 0.2301, 0.7086, 0.9399], ["O", 0.1069, 0.3558, 0.7075], ["O", 0.1629, 0.0466, 0.7456], ["B", 0.6417, 0.2984, 0.7298], ["O", 0.2329, 0.3733, 0.6204], ["Al", 0.9687, 0.5262, 0.8855], ["B", 0.8059, 0.0078, 0.7395], ["B", 0.5398, 0.3741, 0.6916], ["B", 0.8865, 0.4638, 0.7419], ["O", 0.6274, 0.7533, 0.6197], ["B", 0.7976, 0.1658, 0.9385], ["O", 0.182, 0.9914, 0.9256], ["O", 0.5381, 0.9814, 0.6185], ["O", 0.7776, 0.6548, 0.62], ["O", 0.0532, 0.812, 0.7104], ["B", 0.7948, 0.099, 0.6487], ["O", 0.3608, 0.8672, 0.9222], ["O", 0.4295, 0.4192, 0.784], ["O", 0.5995, 0.2751, 0.8708], ["O", 0.7506, 0.3254, 0.7853], ["O", 0.8199, 0.7334, 0.8432], ["O", 0.3884, 0.6447, 0.8257], ["B", 0.9192, 0.3046, 0.851], ["O", 0.6263, 0.6386, 0.7421], ["O", 0.2103, 0.3171, 0.7596], ["Al", 0.0933, 0.1359, 0.7667], ["O", 0.6279, 0.7167, 0.8706], ["O", 0.9081, 0.6541, 0.8796], ["B", 0.8486, 0.6529, 0.6464], ["O", 0.5315, 0.5022, 0.6191], ["O", 0.951, 0.4963, 0.6209], ["O", 0.2921, 0.2391, 0.714], ["O", 0.7525, 0.5989, 0.9626], ["O", 0.2002, 0.0148, 0.822], ["O", 0.3107, 0.0398, 0.7103], ["O", 0.2936, 0.776, 0.7243], ["O", 0.0618, 0.8126, 0.8467], ["O", 0.5033, 0.17, 0.9248], ["B", 0.527, 0.7049, 0.8211], ["O", 0.4188, 0.8084, 0.7693], ["B", 0.1927, 0.0881, 0.6338], ["B", 0.6261, 0.6959, 0.8979], ["O", 0.8906, 0.5156, 0.8143], ["O", 0.8687, 0.7725, 0.7515], ["B", 0.5322, 0.5553, 0.7227], ["O", 0.7182, 0.6493, 0.9097], ["O", 0.1335, 0.6175, 0.9099], ["O", 0.5772, 0.5011, 0.701], ["O", 0.6698, 0.316, 0.9611], ["O", 0.8581, 0.2904, 0.8255], ["O", 0.0388, 0.0262, 0.9602], ["B", 0.4155, 0.8721, 0.8953], ["Al", 0.648, 0.6757, 0.9455], ["O", 0.4609, 0.3103, 0.6673], ["O", 0.667, 0.0782, 0.6596], ["O", 0.0731, 0.5505, 0.6988], ["O", 0.5886, 0.3753, 0.8275], ["B", 0.5651, 0.1898, 0.9502], ["O", 0.4005, 0.5276, 0.7241], ["O", 0.5198, 0.9899, 0.8853], ["B", 0.2791, 0.887, 0.6481], ["B", 0.8205, 0.4451, 0.6317], ["B", 0.1583, 0.0448, 0.9487], ["O", 0.7014, 0.9662, 0.7568], ["O", 0.7178, 0.8275, 0.9648], ["O", 0.0485, 0.8025, 0.797]]}, "definitions": "The barrier for holes is the channel's valence edge less the insulator's, and that for electrons is the insulator's conduction edge less the channel's. By our own rule, the glass's valence edge passes over one filled level for every 20 anions, which in oxides usually puts it 0.2 to 0.7 eV under the highest, and with nitrogen can put it further. Its conduction edge passes over up to as many empty levels that are spread over fewer than ten atoms.", "run_times": ["r²SCAN and HSE06 on the channel's crystal (4 atoms): 11 s on 16 vCPUs (Intel Xeon).", "melt, quench and vibrations of the glass with PET-MAD, 6 runs (125 atoms): 2,327 to 3,425 s each on 4 vCPUs (AMD EPYC).", "r²SCAN relaxation of the glass in the DFT code, 6 runs (125 atoms): 206 to 721 s each on 16 vCPUs (AMD EPYC, Intel Xeon).", "levels of the glass in the DFT code, once with HSE06 and twice with dielectric-dependent PBE0, 6 runs (125 atoms): 221 to 334 s each on 16 vCPUs (AMD EPYC).", "melt and quench of the insulator on the channel with PET-MAD, 10 runs (312 atoms): 1,132 to 2,478 s each on 16 vCPUs (AMD EPYC, Intel Xeon).", "r²SCAN relaxation of the stack in the DFT code, 10 runs (402 atoms): 334 to 1,125 s each on 16 vCPUs (AMD EPYC, Intel Xeon)."]}